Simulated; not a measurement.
{"molecule": "GeFI3", "what": "The cross section and rate for the ionisation of fluorotriiodogermane by electrons, with its polarisability, in the gas", "formula": "FGeI3", "about": "Each species is calculated as one molecule in vacuum, in its lowest form found. Molecules are chosen to fill series, and some have never been made.", "series": ["The ions of MFI3, in the gas", "The ions of GeI3X, in the gas", "The ions of GeFX3, in the gas", "The ions of GeF₄₋ₙIₙ, in the gas", "The ions of GeFIₙ, in the gas"], "method": {"structure": "The lowest form found of the neutral, a singlet, from starts that the learned potential OrbMol-v2 proposed. It was relaxed in ωB97X-D3(BJ), in PySCF.", "cross_section": "The binary-encounter-Bethe (BEB) model of Kim and Rudd (Phys. Rev. A 50, 3954), a formula with no fitted constant, on the binding and kinetic energies of Hartree–Fock orbitals from PySCF 2.15.1. Those are in def2-TZVP. The level with the largest share (73%) of the orbital that ωB97X-D3(BJ)'s ion lacks is moved to ωB97M-V's vertical ionisation energy, as is any that lies above that, and the others keep Hartree–Fock's energies, which are often too deep. The rates depend strongly on those levels, so they're rougher than the peak. It's the total over all the ions that a collision gives, but leaves out excitation followed by autoionisation. Orbitals of like energies are listed together. Atoms beyond Ne have that basis uncontracted, and SBKJC core potentials, after Huo and Kim (Chem. Phys. Lett. 319, 576). Ionisation from those cores is left out.", "on_G₀W₀'s_levels": "The same sum, on ωB97X-D3(BJ)'s orbitals in that basis, with their binding energies from PySCF's G₀W₀ (density-fitted, by analytic continuation), and with no level moved. Each estimates a band of the photoelectron spectrum, without spin–orbit coupling, though beyond about 20 eV a real band often breaks up into satellites. Levels that DFT puts deeper than 40 eV only keep DFT's energies, and are marked so. A level's make-up is Löwdin's, in the free atoms' orbitals.", "dipole_and_polarisability": "ωB97M-V without its VV10 term, in PySCF, with all electrons in x2c-TZVPPall and diffuse functions. The polarisability is the electronic part alone, from the dipole in small static fields."}, "checks_against_measurements": ["On 13 measured peak cross sections of main-group molecules (etchants, CO2 and halides of Si, Ga, Ge and Sn), BEB on Hartree–Fock's levels is off by a mean of 1.54 Å² (20.6%), and it misses the limits that were set beforehand (20% in values, 50% in their differences, and 85% of those with the right sign). Its mean signed error is -9.8%, and its largest is 3.71 Å². Its differences between related molecules are 38% off, and 10 of the 11 that are clearly not zero have the right sign. On those 13, BEB on G₀W₀'s levels is off by 22.7%, and misses the limits too. On 7 more (alcohols, oxides of nitrogen and C2H2), which are too few to judge, the two are off by 12.5% and 20.6%, or 16.1% and 19.5% with a rough value for SiMe4.", "The rates, and the cross sections away from the peak, aren't checked.", "On 240 measured photoelectron bands up to 20 eV, of 50 small closed-shell molecules with no metal (matched in order), G₀W₀ is off by a mean of 0.24 eV (1.6%) and at most 1.0 eV, which passes the limit of 3% that was set beforehand. On 58 measured first bands of closed shells, many with heavy atoms, G₀W₀ is off by a mean of 0.15 eV (1.3%) and at most 0.5 eV, which passes the limit of 3% that was set beforehand. Radicals' aren't checked.", "On 16 measured polarisabilities (of hydrides, halides, three metallocenes and OsO4), ωB97M-V is off by a mean of 0.31 Å³ (3.6%), which passes the limit of 6% that was set beforehand, as do its trends. It had no case like this one, so this counts as unchecked."], "vertical_ionisation_energy_eV": {"ωB97M-V": 9.85, "PBE0-D3(BJ)": 9.4, "r²SCAN-D4": 9.2, "B2GP-PLYP-D3(BJ)": 9.73, "CCSD(T)": 9.72}, "Hartree–Fock_orbitals_[binding_eV,kinetic_eV,electrons]": [[10.4, 14.2, 2, "moved to the ionisation energy"], [10.7, 13.9, 4], [11.1, 13.6, 4], [11.5, 14.2, 2], [12.9, 16.4, 4], [16.2, 33.1, 2], [17.8, 78.4, 4], [20.1, 51.3, 2], [24.9, 10.4, 4], [26.3, 10.1, 2], [42.7, 103.0, 2], [715.3, 1013.4, 2]], "BEB_cross_section_Å²": {"10 eV": 0.0296, "12 eV": 1.24, "15 eV": 4.49, "20 eV": 9.03, "30 eV": 14.4, "50 eV": 17.7, "70 eV": 17.8, "100 eV": 16.5, "200 eV": 12.3, "500 eV": 6.94, "1000 eV": 4.13}, "its_peak": {"eV": 60, "Å²": 17.9}, "BEB_rate_coefficient_for_Maxwellian_electrons_m³_per_s": {"kT = 2 eV": {"value": 6.7e-16, "with_the_methods'_highest_and_lowest_ionisation_energies": [6.7e-16, 7.8e-16]}, "kT = 3 eV": {"value": 5.4e-15, "with_the_methods'_highest_and_lowest_ionisation_energies": [5.4e-15, 5.9e-15]}, "kT = 5 eV": {"value": 3.2e-14, "with_the_methods'_highest_and_lowest_ionisation_energies": [3.2e-14, 3.4e-14]}, "kT = 10 eV": {"value": 1.5e-13, "with_the_methods'_highest_and_lowest_ionisation_energies": [1.5e-13, 1.5e-13]}}, "on_G₀W₀'s_levels": {"G₀W₀_levels_[binding_eV,kinetic_eV,electrons,make-up]": [[10.0, 14.4, 2, "100% I 5p"], [10.2, 14.3, 4, "99% I 5p"], [10.6, 14.3, 4, "98% I 5p"], [10.9, 15.8, 2, "90% I 5p"], [12.3, 23.8, 4, "65% I 5p"], [14.9, 47.2, 2, "46% F 2p, 28% I 5p"], [15.2, 70.6, 4, "82% F 2p"], [18.0, 38.1, 2, "36% F 2p, 23% Ge 4s"], [21.7, 10.6, 4, "86% I 5s"], [22.8, 10.2, 2, "69% I 5s, 21% Ge 4s"], [36.2, 103.0, 2, "88% F 2s"], [673.6, 1012.9, 2, "100% F 1s", "DFT's"]], "BEB_cross_section_Å²": {"12 eV": 1.68, "15 eV": 5.19, "20 eV": 10.1, "30 eV": 15.9, "50 eV": 19.4, "70 eV": 19.4, "100 eV": 18.0, "200 eV": 13.4, "500 eV": 7.53, "1000 eV": 4.48}, "its_peak": {"eV": 59, "Å²": 19.6}, "BEB_rate_coefficient_for_Maxwellian_electrons_m³_per_s": {"kT = 2 eV": 8.2e-16, "kT = 3 eV": 6.3e-15, "kT = 5 eV": 3.7e-14, "kT = 10 eV": 1.7e-13}, "agreement": "Its first level, at 10.01 eV, is 1% below ωB97M-V's vertical ionisation energy without its spin–orbit shift. Its peak is 9% above that on Hartree–Fock's levels, and its rate at kT = 3 eV is 18% above theirs."}, "in_ωB97M-V": {"dipole_moment_D": 1.55, "mean_polarisability_Å³": 20.2}, "atoms_in_ωB97X-D3(BJ)_Å": "Ge 0.000 0.000 0.000; F -1.648 -0.506 0.134; I 0.652 0.883 2.196; I 0.082 1.728 -1.742; I 1.299 -1.989 -0.618", "run_times": ["ωB97X-D3(BJ) relaxations of a neutral species, with its vibrations, and its single points in four functionals and with spin–orbit coupling, and its ions at that structure, its Hartree–Fock orbitals and its dipole in small fields, in PySCF (5 atoms): 822 s on 8 vCPUs (AMD EPYC).", "ωB97X-D3(BJ) single points of a neutral and its cation, with the neutral's Hartree–Fock orbitals and G0W0 levels, in PySCF (5 atoms): 130 s on 8 vCPUs (Intel Xeon)."]}